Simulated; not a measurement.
{"formula": "NbN", "space_group": "P-6m2", "property": "shifts of the vibrations at Γ with pressure", "method": {"name": "harmonic modes at Γ, from force constants by perturbation theory in r²SCAN, in cells with 2% less and more volume, with the shape and atoms relaxed", "program": "The DFT code, with our own scripts for the modes and their slopes", "known_error": "In our only test on a metal, Sb, the slope was nearly twice the measured one, while in 14 insulators without moments, half of 62 measured slopes, all under 10 cm⁻¹ per GPa, were met within 0.4."}, "notes": ["A Grüneisen parameter is −d ln ν/d ln V, and a slope is that times the frequency over the bulk modulus, both at zero pressure and 0 K.", "In our tests, two codes' Grüneisen parameters differed by up to 0.15 for lines above 170 cm⁻¹, and mostly by up to 0.4 for those from 90 to 150, and none under 90 was compared.", "The k-points can move a metal's low modes far: in our tests a denser mesh raised one by half in one metal, and made a large imaginary one real in another.", "The remaining notes are on the crystal's structure and ground state.", "A real form can lie above another if it is made at high pressure or temperature. DFT can also misrank two forms, as r²SCAN puts rutile above anatase, and hcp Co above bcc."], "caution": "Some of these results are doubtful; see the notes after them.", "structure": {"cell": {"a": 2.953, "c": 2.877}, "sites": [["Nb", "1a", 0, 0, 0], ["N", "1d", "1/3", "2/3", 0.5]], "relaxed_in": "r²SCAN", "starting_structure": "a calculated one from the Materials Project"}, "values": {"highest_mode_slope_cm-1_per_GPa": 3.7, "highest_mode_gruneisen_parameter": 2.3, "least_gruneisen_parameter_of_modes_from_50_cm-1": 1.64, "modes": [{"frequency_cm-1": 520, "symmetry": "E′", "allowed_in": "Raman and infrared", "gruneisen_parameter": 1.64, "slope_cm-1_per_GPa": 2.6, "kinetic_energy_and_motion": "N 87%"}, {"frequency_cm-1": 534, "symmetry": "A2″", "allowed_in": "infrared", "gruneisen_parameter": 2.3, "slope_cm-1_per_GPa": 3.7, "kinetic_energy_and_motion": "N 87%"}], "bulk_modulus_GPa": 330, "percent_change_of_axes_for_1_percent_of_volume": {"a": 0.36, "c": 0.29}}, "measured": ["Measured on NbN (hexagonal epsilon-NbN, P63/mmc): bulk modulus 360 GPa (powder, synchrotron XRD in diamond-anvil cell).", "Measured on NbN (hexagonal epsilon-NbN, P63/mmc): bulk modulus 373.3 GPa (ceramic, 300 K, ultrasonic interferometry)."], "ground_state": {"method": "r²SCAN", "program": "dft", "energy_above_hull_meV_per_atom": 6, "magnetic_order": "none"}, "notes_on_the_results": {"notes": ["If it's really a metal, free electrons largely hide the infrared lines.", "A separate calculation of its harmonic spectrum, by frozen waves, found no imaginary mode at its own wavevectors.", "The remaining notes are on the crystal's structure and ground state.", "The crystal lies 6 meV per atom above another structure of this formula, one built by analogy with a form of TaN, in space group P-62m."]}, "run_times": {"this_property": ["r²SCAN relaxation in a fixed cell, 5 runs (2 atoms, 11,132 k-points, 1 step): 10 to 11 s each on 4 vCPUs (AMD EPYC), summing to 53 s.", "r²SCAN DFPT Γ-point phonons with their ground state, 3 runs (2 atoms, 11,132 k-points): 45 to 57 s each on 16 vCPUs (AMD EPYC), summing to 2.5 min.", "Together these used 43 vCPU-minutes."]}}